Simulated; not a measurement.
{"formula": "NiVSe3", "space_group": "Ama2", "property": "electric field gradients and quadrupole couplings", "method": {"name": "r²SCAN+rVV10", "program": "our DFT code", "known_error": "In our tests on 74 crystals, none a known magnet or with a U, 83 quadrupole couplings lay typically 10% from the measured ones, but small ones can be far off, and in four salts with nearly degenerate d orbitals Fe's Mössbauer splittings were mostly 1.6 to 3 times too large."}, "notes": ["The gradients are for atoms at rest. Vzz is the tensor's principal value of largest size. A coupling is the size of eQVzz/h, for the isotope's tabulated quadrupole moment Q (Stone, IAEA, INDC(NDS)-0833, 2021). A site's number counts its element's sites in the structure's order.", "The gradient at Ni is less sure than the known error says. In our repeats of gradients over 0.3 × 10²¹ V/m² that passed our other checks, our DFT code's and VASP's sizes differed by over a quarter at 17 of 48 sites of Ni and 12 of 44 of Ir, against 4% of all others.", "The gradients are those of the magnetic state, whose order, uneven filling of the orbitals or slight distortion can give a site a gradient or an asymmetry that the structure's symmetry forbids. Where it makes a site's atoms differ, the largest is given. An NQR line leaves out the hyperfine field of that order, which would split it.", "The remaining notes are on the crystal's structure and ground state.", "Without a U, r²SCAN+rVV10 can turn an insulating sulfide or selenide with moments into a metal, as r²SCAN did GaV₄S₈ in our tests, though most such metals had no gap in HSE06 either.", "r²SCAN+rVV10 can give a metal moments that are too large, or that the real one lacks, and can choose the wrong order."], "caution": "Some of these results are doubtful; see the notes after them.", "values": {"sites": {"Ni": {"Vzz_1e21_V_per_m2": -2.75, "asymmetry": 0.36, "isotope": "61Ni", "quadrupole_coupling_size_MHz": 10.8, "highest_NQR_line_MHz": 5.51}, "V": {"Vzz_1e21_V_per_m2": -1.17, "asymmetry": 0.7, "Vzz_axis": "along b", "isotope": "51V", "quadrupole_coupling_size_MHz": 1.47, "highest_NQR_line_MHz": 0.299}, "Se1": {"Vzz_1e21_V_per_m2": -6.6, "asymmetry": 0.4}, "Se2": {"Vzz_1e21_V_per_m2": -3.52, "asymmetry": 0.91}, "Se3": {"Vzz_1e21_V_per_m2": 11.4, "asymmetry": 0.94}}}, "structure": {"cell": {"a": 3.427, "b": 21.044, "c": 5.819}, "sites": [["Ni", "4b", 0.25, 0.1315, 0], ["V", "4b", 0.25, 0.3327, 0.152], ["Se", "4b", 0.25, 0.1231, 0.3912], ["Se", "4b", 0.25, 0.2321, 0.8556], ["Se", "4b", 0.25, 0.4294, 0.3738]], "relaxed_in": "r²SCAN+rVV10", "starting_structure": "a calculated one from the Alexandria database"}, "ground_state": {"method": "r²SCAN+rVV10", "program": "our DFT code", "energy_above_hull_meV_per_atom": 154, "magnetic_order": "antiferromagnetic"}, "notes_on_the_results": {"notes": ["By Löwdin's projections, V's d orbitals hold 3.86 electrons, and dxy + dx²−y² − (dxz + dyz)/2 − dz² is −0.10, with z along the axis of Vzz. These counts move charge from anions to cations, so they compare only between sites with like neighbours, and to about 0.03 electron. A positive imbalance makes Vzz more positive, but uneven p orbitals, which aren't counted, often outweigh it.", "At Ni, Se1, Se2 and Se3, a coarser mesh of k-points may change the gradient by up to a quarter, or by 0.04 × 10²¹ V/m² where it is small.", "Where the asymmetry is near 1, Vzz's sign and axis say little."]}, "run_times": {"this_property": ["Our DFT code, r²SCAN+rVV10 single point with electric field gradients, 2 runs (10 atoms, spin-polarised): 5.7 min (896 k-points) and 15 min (1,944 k-points) on 16 vCPUs (Intel Xeon).", "Our DFT code, r²SCAN+rVV10 single point (10 atoms, 432 k-points, spin-polarised): 92 s on 16 vCPUs (AMD EPYC).", "Together these used 6.0 vCPU-hours."]}}